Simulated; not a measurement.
{"material": "amorphous Ge₄₂Sb₂₁Te₃₇", "family": "selector and phase-change alloys", "design": {"base": "Ge", "second": "Te", "second_percent": 37, "third": "Sb", "third_percent": 21, "fourth": null, "fourth_percent": 0}, "nominal_atomic_percent": {"Ge": 42.0, "Sb": 21.0, "Te": 37.0}, "method": "One cell of this glass, which learned potentials quenched from the melt and DFT then relaxed. One cell's values scatter about the glass's. The melts were cooled under a load, which was chosen to bring six trial glasses near their measured densities. So fast a quench leaves more disorder than a real glass has, and the composition may really crystallise or unmix. The cells were relaxed in r²SCAN+rVV10 at one k-point, without spin, first by VASP and then more tightly by our DFT code, which moved this cell's atoms by up to 0.56 Å. The density, the neighbours, the spectrum and HSE06's levels are our DFT code's, of the cells as it left them. The moduli, the formation energy and any dielectric constant are VASP's, of the cells as VASP had left them. A cell counts as relaxed if no force is over 0.15 eV/Å. A learned potential proposes how the ions follow a strain or a field, and directions in which it slides are pinned. That can leave one cell's modulus a fifth too high. The moduli are Voigt's averages, an upper bound. Neighbours are counted within 0.4 Å of the sum of their covalent radii but not across four-membered rings, and their means are over the atoms. The mean bond length averages each kind of bond's median. The formation energy is from the elements' crystals and molecules, whose runs had their own cutoff and k-meshes, with no correction. The electrons' responses are plain r²SCAN's. The spectrum is our DFT code's, of independent electrons on a 2×2×2 mesh, with the empty bands raised by HSE06's shift. Tauc's line is fitted where α is 100,000 to 400,000 per cm. The index is at 1550 nm, from that spectrum alone. The index leaves out the defects' absorption, below the Tauc gap or under 0.25 eV in r²SCAN. A nearly gapless cell's index can be a fifth from the others'. In plain r²SCAN this cell's gap is 0.28 eV at Γ, but it has none on the spectrum's mesh, so a gap at Γ overstates its band gap.", "check_against_measurements": {"summary": "Against measurements on chalcogenide films and glasses, this method's mean error, and its root-mean-square error in a change, were: density 3% low and 4% (32 cases, and 1 with no value); Young's modulus 14% low and 20% (32 cases); index 7% high and 11% (18 cases); dielectric constant κ 4% high and 24% (8 cases, and 2 with no value); Tauc gap 22% low and 29% (27 cases). Over amorphous materials of all sorts, they were 1% high and 2% for 50 bond lengths, and 1% high and 13% for 53 coordination numbers. Between like materials the Tauc gap did no better than predicting no change. There were too few cases to judge dielectric constant κ. No formation energy or thermal conductivity was compared. The check didn't have our DFT code's relaxation, spectra and levels, so the errors with those are untested.", "properties": {"density": {"bar": "met", "least_change_taken_as_resolved": "10%"}, "Young's modulus": {"bar": "missed, with an error in a change of 20%, against a bar of 13% and 44% for predicting no change", "least_change_taken_as_resolved": "22%"}, "refractive index": {"bar": "missed, with an error in a change of 11%, against a bar of 3.5% and 22% for predicting no change", "least_change_taken_as_resolved": "13%"}, "mean bond length": {"bar": "missed, with an error in a change of 2.7% among films, against a bar of 2% and 22% for predicting no change", "least_change_taken_as_resolved": "4%"}, "mean coordination number": {"bar": "missed, with an error in a change of 13% (15% among films), against a bar of 10% and 69% for predicting no change", "least_change_taken_as_resolved": "17%"}}, "failed": {"Tauc gap, between like materials": "an error in a change of 29%, against a bar of 9% and 24% for predicting no change"}}, "atoms_in_the_cell": {"Ge": 43, "Sb": 22, "Te": 38}, "density_g_per_cm3": 5.757, "youngs_modulus_gpa": null, "mean_coordination": 3.126, "mean_bond_length_angstrom": 2.706, "formation_energy_ev_per_atom": 0.09, "refractive_index": 5.396, "bulk_modulus_gpa": null, "shear_modulus_gpa": null, "hse06_gap_between_levels_at_gamma_ev": 0.407, "failures": ["It gave no response to a field. As VASP had left it, its gap in r²SCAN is under 0.25 eV, which is too narrow for a finite field."], "structure_from_the_learned_potential": {"cubic_cell_side_angstrom": 14.5, "positions_angstrom": {"Ge": [[2.44, 10.221, 7.251], [2.099, 10.169, 11.74], [9.949, 0.613, 7.918], [11.777, 7.445, 6.082], [3.467, 9.933, 3.454], [5.201, 9.215, 14.374], [11.869, 5.539, 12.789], [0.724, 1.681, 13.499], [5.381, 13.749, 11.15], [7.475, 4.332, 8.738], [10.906, 9.718, 5.863], [10.019, 11.003, 2.103], [7.749, 11.25, 8.811], [6.79, 13.201, 7.338], [13.083, 12.908, 1.314], [5.69, 3.595, 1.038], [9.06, 1.428, 10.585], [6.026, 9.789, 10.072], [4.697, 11.056, 1.63], [4.683, 1.92, 14.065], [8.234, 1.89, 13.009], [14.287, 4.883, 11.077], [11.529, 3.749, 0.069], [13.268, 9.905, 8.928], [0.44, 4.778, 1.532], [13.685, 2.751, 0.762], [7.284, 4.717, 4.584], [1.009, 4.3, 7.659], [11.471, 4.29, 8.002], [10.291, 5.416, 6.071], [4.409, 9.17, 8.327], [5.704, 11.878, 5.532], [6.869, 2.731, 3.039], [11.3, 0.704, 11.485], [2.948, 12.671, 0.7], [9.287, 10.615, 12.36], [1.944, 12.407, 12.919], [9.913, 1.9, 0.278], [13.618, 7.716, 7.727], [3.285, 11.505, 5.344], [1.133, 6.585, 12.639], [13.574, 5.412, 8.723], [9.029, 8.24, 11.589]], "Sb": [[10.421, 10.398, 8.388], [1.031, 2.352, 5.861], [11.893, 11.254, 12.494], [5.725, 1.336, 6.695], [2.672, 6.12, 6.664], [0.989, 8.417, 5.965], [9.06, 1.173, 2.686], [3.278, 3.128, 4.167], [2.433, 5.969, 3.011], [11.049, 13.108, 3.528], [4.431, 5.965, 0.904], [0.404, 14.102, 9.303], [1.855, 13.699, 4.805], [12.893, 10.997, 4.56], [4.997, 4.229, 6.142], [1.115, 11.273, 9.294], [4.732, 7.816, 4.51], [11.009, 3.015, 3.992], [10.468, 7.66, 9.394], [4.693, 3.472, 11.791], [5.096, 0.85, 3.888], [1.303, 8.68, 2.56]], "Te": [[12.251, 1.907, 7.255], [8.151, 10.885, 0.203], [2.626, 14.476, 11.434], [10.727, 14.077, 13.84], [9.221, 9.255, 3.915], [8.414, 6.639, 7.538], [12.252, 10.256, 0.818], [0.96, 12.083, 2.349], [2.437, 8.858, 14.417], [13.221, 1.421, 2.909], [4.56, 12.612, 8.765], [6.599, 12.256, 3.067], [13.771, 4.926, 4.172], [13.523, 2.186, 11.246], [6.609, 7.424, 11.15], [4.778, 10.909, 12.169], [8.355, 2.59, 6.729], [8.285, 12.684, 10.981], [13.868, 13.15, 6.177], [12.688, 7.416, 3.658], [2.727, 0.544, 7.381], [9.823, 4.044, 10.191], [13.709, 6.7, 0.069], [2.788, 0.813, 1.038], [1.976, 3.567, 9.968], [2.328, 4.471, 13.786], [6.696, 6.817, 2.766], [11.997, 13.204, 9.911], [6.542, 0.106, 13.999], [14.148, 13.6, 13.408], [6.006, 1.729, 10.012], [6.347, 9.403, 6.366], [3.694, 6.805, 9.146], [7.136, 4.293, 13.384], [10.281, 4.944, 2.034], [9.923, 7.154, 13.755], [9.521, 13.182, 6.017], [12.914, 8.863, 11.332]]}}, "structure_relaxed_by_dft": {"cubic_cell_side_angstrom": 14.537, "positions_angstrom": {"Ge": [[2.329, 10.281, 7.343], [2.472, 10.364, 12.067], [10.15, 0.52, 7.802], [11.761, 7.326, 5.949], [3.532, 9.961, 3.539], [5.539, 9.406, 0.096], [11.797, 5.572, 13.018], [0.741, 1.649, 13.728], [5.556, 13.883, 11.226], [7.545, 4.286, 8.618], [10.716, 9.532, 5.955], [9.915, 10.816, 2.161], [7.766, 11.339, 8.869], [6.742, 13.317, 7.455], [13.081, 13.012, 1.212], [5.655, 3.463, 0.83], [9.02, 1.431, 10.467], [6.02, 9.944, 10.121], [4.758, 11.208, 1.791], [4.514, 1.845, 13.739], [8.313, 1.924, 12.922], [0.044, 4.759, 10.912], [11.596, 3.765, 0.233], [13.214, 9.786, 8.886], [0.296, 4.749, 1.893], [13.728, 2.687, 0.94], [7.405, 4.723, 4.472], [0.998, 4.333, 7.575], [11.469, 4.325, 7.989], [10.225, 5.323, 5.962], [4.32, 9.25, 8.418], [5.661, 11.906, 5.692], [6.949, 2.797, 2.841], [11.342, 0.738, 11.374], [2.934, 12.804, 1.015], [9.345, 10.597, 12.423], [2.186, 12.596, 13.203], [9.977, 1.891, 0.192], [13.587, 7.661, 7.609], [3.226, 11.561, 5.436], [1.053, 6.472, 12.659], [13.602, 5.418, 8.683], [9.027, 8.219, 11.694]], "Sb": [[10.429, 10.35, 8.471], [0.837, 2.646, 5.515], [11.997, 11.102, 12.519], [5.802, 1.439, 6.521], [2.682, 6.207, 6.694], [0.961, 8.427, 5.981], [8.971, 1.02, 2.481], [3.386, 3.343, 4.247], [2.571, 5.918, 2.814], [11.106, 12.856, 3.52], [4.469, 5.865, 0.683], [0.126, 13.939, 8.92], [1.885, 13.842, 4.915], [12.802, 10.611, 4.675], [5.195, 4.32, 6.188], [0.938, 11.169, 9.455], [4.744, 7.763, 4.565], [10.811, 2.679, 4.026], [10.448, 7.623, 9.478], [4.866, 3.774, 11.625], [5.075, 0.986, 3.707], [1.398, 8.82, 2.437]], "Te": [[12.449, 1.96, 7.415], [8.138, 11.081, 0.177], [2.982, 0.154, 11.825], [10.853, 14.129, 13.776], [8.922, 9.189, 4.057], [8.419, 6.65, 7.485], [12.197, 10.277, 0.716], [0.819, 11.984, 2.416], [2.596, 8.733, 14.37], [13.078, 1.241, 2.97], [4.446, 12.994, 8.773], [6.602, 12.451, 3.274], [14.011, 5.032, 4.438], [13.244, 2.573, 11.901], [6.583, 7.546, 11.066], [5.121, 11.095, 12.399], [8.478, 2.505, 6.671], [8.499, 12.693, 11.02], [13.936, 13.293, 6.257], [12.477, 7.969, 3.47], [2.8, 0.64, 7.357], [9.814, 4.04, 10.167], [13.774, 6.607, 0.187], [2.79, 0.887, 1.246], [2.013, 3.359, 9.778], [2.392, 4.348, 13.57], [6.622, 6.799, 2.708], [12.006, 13.197, 9.824], [6.567, 0.158, 13.885], [14.291, 13.567, 13.341], [6.077, 1.788, 10.002], [6.329, 9.396, 6.45], [3.495, 6.913, 9.254], [7.227, 4.312, 13.329], [10.48, 4.879, 2.322], [9.784, 7.163, 13.956], [9.545, 13.163, 5.86], [12.877, 8.678, 11.297]]}}, "structure_as_vasp_had_left_it": {"cubic_cell_side_angstrom": 14.559, "positions_angstrom": {"Ge": [[2.389, 10.243, 7.297], [2.441, 10.261, 12.03], [10.075, 0.508, 7.846], [11.703, 7.392, 6.159], [3.519, 9.996, 3.502], [5.562, 9.361, 0.009], [11.774, 5.599, 12.992], [0.729, 1.668, 13.656], [5.292, 13.914, 11.18], [7.472, 4.278, 8.702], [10.909, 9.7, 6.009], [10.02, 11.045, 2.115], [7.826, 11.368, 8.856], [6.737, 13.323, 7.456], [13.154, 12.993, 1.246], [5.807, 3.598, 1.028], [8.956, 1.383, 10.517], [6.071, 9.907, 10.113], [4.802, 11.156, 1.724], [4.766, 1.912, 14.121], [8.33, 1.872, 13.011], [0.006, 4.743, 10.951], [11.612, 3.788, 0.194], [13.276, 9.792, 8.949], [0.321, 4.868, 1.755], [13.771, 2.759, 0.913], [7.43, 4.825, 4.582], [0.978, 4.337, 7.596], [11.422, 4.306, 8.02], [10.135, 5.419, 6.053], [4.392, 9.226, 8.375], [5.664, 11.968, 5.63], [7.059, 2.833, 3.022], [11.299, 0.675, 11.402], [3.047, 12.79, 0.798], [9.363, 10.653, 12.39], [2.084, 12.528, 13.076], [10.037, 1.875, 0.231], [13.644, 7.65, 7.687], [3.225, 11.593, 5.4], [1.089, 6.471, 12.632], [13.583, 5.373, 8.714], [9.042, 8.251, 11.712]], "Sb": [[10.461, 10.379, 8.545], [0.973, 2.5, 5.664], [12.035, 11.162, 12.505], [5.764, 1.406, 6.577], [2.664, 6.164, 6.601], [0.914, 8.438, 5.957], [9.076, 1.047, 2.582], [3.391, 3.291, 4.149], [2.57, 6.002, 2.825], [11.234, 13.043, 3.615], [4.533, 5.948, 0.723], [0.29, 13.856, 9.0], [1.785, 13.812, 4.835], [12.99, 10.742, 4.663], [5.131, 4.306, 6.146], [1.046, 11.074, 9.461], [4.751, 7.834, 4.586], [10.875, 2.829, 4.054], [10.462, 7.609, 9.493], [4.745, 3.624, 11.916], [5.153, 0.99, 3.748], [1.398, 8.774, 2.442]], "Te": [[12.381, 1.915, 7.43], [8.176, 11.075, 0.137], [2.588, 0.006, 11.481], [10.827, 14.092, 13.832], [9.349, 9.165, 3.92], [8.33, 6.697, 7.634], [12.25, 10.328, 0.732], [0.966, 12.053, 2.294], [2.629, 8.661, 14.41], [13.152, 1.413, 3.022], [4.46, 12.868, 8.784], [6.678, 12.341, 3.217], [13.954, 5.385, 4.25], [13.189, 2.571, 11.894], [6.601, 7.52, 11.151], [5.068, 11.073, 12.358], [8.417, 2.517, 6.722], [8.393, 12.754, 11.037], [13.853, 13.237, 6.225], [12.321, 7.688, 3.596], [2.643, 0.737, 7.272], [9.772, 4.019, 10.213], [13.778, 6.702, 0.078], [2.827, 0.851, 1.09], [2.047, 3.458, 9.83], [2.322, 4.361, 13.739], [6.655, 6.9, 2.733], [12.077, 13.184, 9.858], [6.638, 0.105, 14.068], [14.249, 13.587, 13.395], [5.992, 1.809, 10.061], [6.378, 9.485, 6.403], [3.621, 6.85, 9.13], [7.271, 4.294, 13.402], [10.311, 4.874, 2.204], [9.821, 7.242, 13.987], [9.531, 13.155, 5.895], [12.903, 8.696, 11.357]]}}, "notes_on_the_results": {"why_null": "Values of youngs_modulus_gpa, bulk_modulus_gpa and shear_modulus_gpa that aren't known to be sound are left out."}, "run_times": ["melt and quench on a learned NEP in LAMMPS, and an anneal on PET-MAD-S 1.6, 6 runs (97 to 103 atoms): 875 to 1,400 s each on 4 vCPUs (AMD EPYC).", "r²SCAN+rVV10 relaxation in our DFT code, 6 runs (97 to 103 atoms): 56 to 183 s each on 8 vCPUs (AMD EPYC).", "r²SCAN optical spectrum and HSE06 levels in our DFT code, 6 runs (97 to 103 atoms): 99 to 287 s each on 16 vCPUs (AMD EPYC, Intel Xeon)."]}